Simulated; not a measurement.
{"formula": "LaRuCuGa2", "space_group": "P4/nmm", "property": "plasma frequency and Fermi velocity", "method": {"name": "r²SCAN", "program": "The DFT code and BoltzTraP2 26.3.1", "known_error": "In our tests on 28 metals, its plasma frequencies missed the measured ones by 13% in the median and were mostly too high, most of all in the magnets Fe and FeSn, at 1.7 and 2.6 times the measured."}, "notes": ["BoltzTraP2 interpolated the bands from 126 irreducible k-points. The sums over the Fermi surface are at 300 K, without spin–orbit coupling. The plasma frequency is Drude's, unscreened. All electrons are taken to have one mean free path λ, which isn't calculated. Correlations that make electrons heavier are left out."], "values": {"plasma_frequency_eV": 4.24, "rms_fermi_velocity_1e5_m_per_s": 4.72, "resistivity_times_mean_free_path_1e-16_ohm_m2": 14.3, "lowest_plasma_frequency_eV": 3.56, "highest_plasma_frequency_eV": 4.54, "resistivity_times_mean_free_path_along_best_axis_1e-16_ohm_m2": 12.4, "resistivity_times_mean_free_path_along_worst_axis_1e-16_ohm_m2": 20.5}, "structure": {"origin_choice": 2, "cell": {"a": 4.385, "c": 9.718}, "sites": [["La", "2c", 0.25, 0.25, 0.2286], ["Ru", "2a", 0.75, 0.25, 0], ["Cu", "2c", 0.25, 0.25, 0.6225], ["Ga", "2b", 0.75, 0.25, 0.5], ["Ga", "2c", 0.25, 0.25, 0.8786]], "relaxed_in": "r²SCAN", "starting_structure": "a calculated one from the Open Quantum Materials Database"}, "ground_state": {"method": "r²SCAN", "program": "dft", "energy_above_hull_meV_per_atom": 33, "magnetic_order": "none"}, "notes_on_the_results": {"notes": ["The plasma frequency is 4.54 eV in the ab plane and 3.56 along c, with a root mean square of 4.24. On their own k-mesh, these sums have 0.58 states per eV and atom at the Fermi level.", "The resistivity times λ is 12.4 × 10⁻¹⁶ Ω m² in the ab plane and 20.5 along c, with a harmonic mean of 14.3."]}, "run_times": {"this_property": ["r²SCAN single point with band energies (10 atoms, 256 k-points, bands at 50 k-points): 20 s on 4 vCPUs (AMD EPYC).", "r²SCAN single point with band energies, 2 runs (10 atoms, 256 k-points): 12 s (bands at 126 k-points) and 17 s (bands at 320 k-points) on 16 vCPUs (AMD EPYC).", "BoltzTraP2, band interpolation and Boltzmann transport, 2 runs (10 atoms, 8 bands): 4 s (50 irreducible k-points) and 4 s (126 irreducible k-points) on 4 vCPUs (AMD EPYC).", "Together these used 9.6 vCPU-minutes."]}}